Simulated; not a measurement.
{"material": "amorphous Al₀.₉Sc₀.₁O₁.₅ on Ge", "family": "amorphous insulators on silicon, germanium and other cubic channels", "design": {"channel": "Ge", "host": "Al", "guest": "Sc", "share": 0.1, "nitrogen": 0}, "what": "one periodic stack of amorphous Al₀.₉Sc₀.₁O₁.₅ and Ge(001), with two interfaces", "formula": "Al54Sc6Ge88O106", "method": "A stack is periodic, with two abrupt interfaces on Ge(001), and has no native oxide, interlayer, hydrogen or fixed charge. The insulator has just enough extra anions to take the electrons of the faces' cut bonds. The insulator was melted and quenched between the faces by the learned potential PET-MAD, with every mass set to 25 u, under restraints that keep the channel whole, its back bonds free of anions, the anions apart and the film unpolarised. Then r²SCAN relaxed it for up to about eight steps at one k-point, with the channel's inner planes held, and lined up the two sides by the potentials at their atoms. The insulator's edges are medians over 6 cells of the glass alone, which PET-MAD quenched and r²SCAN relaxed. They are from PBE0 with 1/ε∞ of exact exchange, in one snapshot of PET-MAD's zero-point and 300 K vibrations. The channel's edges are HSE06's at r²SCAN's lattice, with the valence edge raised as spin–orbit coupling raises r²SCAN's. The code is our DFT code, but for the channel's lattice and spin–orbit shift and the glass's ε∞, which are VASP's.", "check_against_measurements": {"summary": "This method failed its check, against internal photoemission from one group on 12 channels and photoemission from seven groups on silicon. Between channels, a change in the insulator's conduction edge over the channel's valence edge was 0.68 eV off (root mean square), where 0.5 was allowed and predicting no change gives 0.70. A change of insulator was 0.69 eV off for electrons, against 0.64, and 0.87 for holes, against 0.92. Without silica, both were about twice as far off as predicting no change. Against internal photoemission, the conduction edges of insulators other than silica lay 0.5 eV too low on silicon, on average, and 0.5 eV too high on germanium. Barriers for holes were 0.7 eV too high on average, and Al₂O₃'s and HfO₂'s on silicon 0.9 to 2.3 eV too high. Nine of the alloy channels weren't compared, SiGe among them. The channel's gap, which the barrier for electrons subtracts, is unchecked, as are the density, the permittivity and the bonds.", "properties": {}}, "caveats": ["The potential feels no long-range field, and it sets where the ions near the interface end up, and so the interface's dipole. Melting eight pairs again in r²SCAN moved their mean barriers by up to 0.7 eV, and the standard errors leave that out.", "A stack has a gap if r²SCAN gives it over 0.3 eV at its one k-point. The others are averaged in, and the mean is unsound if they are the majority.", "By our own rule, a cell is partly crystallised if its cations' strongest Bragg peak is over half a perfect crystal's. Glassy ones have 0.15 to 0.4 of it, and some lie between.", "The hybrid's gaps of these glasses can miss those of real films by about 2 eV either way. Silica's is 9.9 eV against a measured 8.9 (Afanas'ev and Stesmans, 2000)."], "against_photoemission": "This very pair wasn't compared. In the check's Al₂O₃ on Ge, the insulator's conduction edge over the channel's valence edge is 0.58 eV above one group's measured value, and the barrier for holes is 0.48 eV above what follows from that group's gap of the insulator. This design may miss by another amount.", "this_stack": {"electron_barrier_ev": 2.865, "hole_barrier_ev": 3.517, "r2scan_gap_at_one_k_point_ev": 0.863}, "mean_of_all_stacks": {"electron_barrier_ev": 2.637, "hole_barrier_ev": 3.746, "percent_with_a_gap": 90.0}, "partly_crystallised": false, "strongest_bragg_peak_of_the_cations": 0.171, "mean_atom_of_the_channel_faces": {"bonds_to_insulator_anions": 2.062, "bonds_to_insulator_cations": 0.062, "bonds_along_the_face": 0.0, "share_with_under_four_bonds": 0.0}, "largest_force_left_ev_angstrom": 0.071, "quench_ps": 13.8, "structure_from_learned_potential": {"lattice_angstrom": [[11.361, 0.0, 0.0], [0.0, 11.361, 0.0], [0.0, 0.0, 30.97]], "sites_fractional": [["Ge", 0.9997, 0.9828, 0.4459], ["Ge", 0.2875, 0.2815, 0.449], ["Ge", 0.0368, 0.5274, 0.4613], ["Ge", 0.2608, 0.7404, 0.4621], ["Ge", 0.5245, 0.0368, 0.4594], ["Ge", 0.7346, 0.2453, 0.4592], ["Ge", 0.5025, 0.4806, 0.4573], ["Ge", 0.7898, 0.791, 0.4656], ["Ge", 0.1337, 0.3869, 0.4107], ["Ge", 0.3874, 0.1278, 0.4085], ["Ge", 0.1382, 0.8616, 0.4092], ["Ge", 0.3922, 0.6271, 0.4151], ["Ge", 0.6288, 0.3714, 0.4088], ["Ge", 0.8767, 0.1336, 0.4141], ["Ge", 0.636, 0.8844, 0.4181], ["Ge", 0.8795, 0.6327, 0.4185], ["Ge", 0.0032, 0.2558, 0.3683], ["Ge", 0.254, 0.0013, 0.367], ["Ge", 0.0014, 0.7443, 0.3666], ["Ge", 0.2593, 0.511, 0.3666], ["Ge", 0.504, 0.2534, 0.3633], ["Ge", 0.7532, 0.0064, 0.368], ["Ge", 0.5098, 0.7583, 0.3699], ["Ge", 0.7559, 0.5051, 0.3693], ["Ge", 0.125, 0.125, 0.321], ["Ge", 0.375, 0.375, 0.321], ["Ge", 0.125, 0.625, 0.321], ["Ge", 0.375, 0.875, 0.321], ["Ge", 0.625, 0.125, 0.321], ["Ge", 0.875, 0.375, 0.321], ["Ge", 0.625, 0.625, 0.321], ["Ge", 0.875, 0.875, 0.321], ["Ge", 0.0, 0.0, 0.2751], ["Ge", 0.25, 0.25, 0.2751], ["Ge", 0.0, 0.5, 0.2751], ["Ge", 0.25, 0.75, 0.2751], ["Ge", 0.5, 0.0, 0.2751], ["Ge", 0.75, 0.25, 0.2751], ["Ge", 0.5, 0.5, 0.2751], ["Ge", 0.75, 0.75, 0.2751], ["Ge", 0.125, 0.375, 0.2293], ["Ge", 0.375, 0.125, 0.2293], ["Ge", 0.125, 0.875, 0.2293], ["Ge", 0.375, 0.625, 0.2293], ["Ge", 0.625, 0.375, 0.2293], ["Ge", 0.875, 0.125, 0.2293], ["Ge", 0.625, 0.875, 0.2293], ["Ge", 0.875, 0.625, 0.2293], ["Ge", 0.0, 0.25, 0.1834], ["Ge", 0.25, 0.0, 0.1834], ["Ge", 0.0, 0.75, 0.1834], ["Ge", 0.25, 0.5, 0.1834], ["Ge", 0.5, 0.25, 0.1834], ["Ge", 0.75, 0.0, 0.1834], ["Ge", 0.5, 0.75, 0.1834], ["Ge", 0.75, 0.5, 0.1834], ["Ge", 0.125, 0.125, 0.1376], ["Ge", 0.375, 0.375, 0.1376], ["Ge", 0.125, 0.625, 0.1376], ["Ge", 0.375, 0.875, 0.1376], ["Ge", 0.625, 0.125, 0.1376], ["Ge", 0.875, 0.375, 0.1376], ["Ge", 0.625, 0.625, 0.1376], ["Ge", 0.875, 0.875, 0.1376], ["Ge", 0.0047, 0.9988, 0.0879], ["Ge", 0.2559, 0.2421, 0.0904], ["Ge", 0.004, 0.4972, 0.0912], ["Ge", 0.2568, 0.7451, 0.0925], ["Ge", 0.5087, 0.9971, 0.0929], ["Ge", 0.7536, 0.2486, 0.0891], ["Ge", 0.5088, 0.4928, 0.0898], ["Ge", 0.7518, 0.7529, 0.0915], ["Ge", 0.1368, 0.374, 0.0456], ["Ge", 0.3903, 0.1179, 0.0462], ["Ge", 0.1449, 0.8737, 0.0458], ["Ge", 0.3926, 0.6296, 0.0472], ["Ge", 0.629, 0.3678, 0.0396], ["Ge", 0.8752, 0.1243, 0.0401], ["Ge", 0.6406, 0.8879, 0.0453], ["Ge", 0.8835, 0.634, 0.0483], ["Ge", 0.9903, 0.273, 0.9986], ["Ge", 0.307, 0.9602, 0.0021], ["Ge", 0.0275, 0.7392, 0.0034], ["Ge", 0.2822, 0.4884, 0.0047], ["Ge", 0.5019, 0.2339, 0.9928], ["Ge", 0.7302, 0.027, 0.9902], ["Ge", 0.5164, 0.762, 0.0027], ["Ge", 0.7737, 0.5003, 0.0014], ["O", 0.0499, 0.9616, 0.6169], ["O", 0.4341, 0.4442, 0.7104], ["O", 0.2054, 0.0648, 0.5564], ["O", 0.2425, 0.3862, 0.6545], ["O", 0.167, 0.1608, 0.8885], ["Al", 0.4191, 0.7598, 0.8182], ["O", 0.1526, 0.735, 0.7277], ["O", 0.9449, 0.9008, 0.7586], ["O", 0.8601, 0.4697, 0.7385], ["O", 0.9981, 0.2762, 0.9395], ["Sc", 0.8798, 0.7146, 0.6579], ["O", 0.0111, 0.2402, 0.754], ["O", 0.9774, 0.4077, 0.5927], ["Al", 0.0269, 0.3308, 0.5458], ["Al", 0.0506, 0.2207, 0.6973], ["O", 0.2055, 0.5031, 0.7411], ["O", 0.1449, 0.6364, 0.4826], ["O", 0.6599, 0.8865, 0.5862], ["O", 0.6134, 0.1178, 0.9689], ["Al", 0.0628, 0.5552, 0.8477], ["O", 0.5777, 0.4654, 0.8225], ["Al", 0.3621, 0.7934, 0.574], ["O", 0.3749, 0.9015, 0.8279], ["O", 0.452, 0.2376, 0.9375], ["Al", 0.4236, 0.4792, 0.851], ["Al", 0.5868, 0.8007, 0.6321], ["O", 0.2668, 0.4965, 0.9464], ["O", 0.4092, 0.9317, 0.5895], ["O", 0.601, 0.5855, 0.7525], ["Al", 0.1295, 0.1332, 0.5152], ["Al", 0.0142, 0.1616, 0.9022], ["Al", 0.1633, 0.1536, 0.7709], ["O", 0.6384, 0.3983, 0.583], ["Al", 0.6457, 0.0246, 0.6092], ["Sc", 0.392, 0.0905, 0.5578], ["O", 0.7489, 0.3287, 0.6721], ["Al", 0.7645, 0.5923, 0.7547], ["O", 0.3759, 0.434, 0.797], ["O", 0.7014, 0.6933, 0.6168], ["O", 0.7901, 0.5432, 0.5609], ["O", 0.2309, 0.2512, 0.5014], ["Al", 0.1598, 0.0743, 0.6103], ["O", 0.8288, 0.3649, 0.8823], ["Al", 0.5179, 0.7498, 0.7426], ["Sc", 0.5496, 0.1236, 0.8958], ["Al", 0.2246, 0.6498, 0.7685], ["Al", 0.467, 0.6207, 0.6559], ["O", 0.7453, 0.7485, 0.5163], ["Al", 0.7134, 0.6714, 0.9245], ["O", 0.7876, 0.8769, 0.8194], ["O", 0.3728, 0.6987, 0.7662], ["O", 0.3102, 0.0984, 0.6267], ["Al", 0.2116, 0.4248, 0.7925], ["O", 0.7815, 0.0804, 0.6269], ["Al", 0.9126, 0.4166, 0.9252], ["O", 0.4335, 0.013, 0.5031], ["O", 0.9082, 0.8897, 0.4788], ["O", 0.4658, 0.7132, 0.607], ["O", 0.4079, 0.8554, 0.9787], ["O", 0.6789, 0.9162, 0.7445], ["O", 0.5756, 0.0003, 0.849], ["O", 0.0225, 0.0267, 0.9301], ["O", 0.8116, 0.7692, 0.9011], ["Al", 0.9092, 0.8977, 0.9209], ["O", 0.303, 0.8737, 0.671], ["O", 0.6317, 0.1394, 0.4791], ["O", 0.3127, 0.6216, 0.6695], ["Al", 0.143, 0.5838, 0.9309], ["O", 0.5634, 0.1328, 0.5847], ["Al", 0.6116, 0.629, 0.8244], ["Al", 0.7049, 0.5292, 0.6153], ["Al", 0.9171, 0.0029, 0.6461], ["O", 0.5679, 0.7714, 0.7998], ["O", 0.9807, 0.8039, 0.9569], ["Al", 0.6938, 0.4437, 0.5319], ["Al", 0.8439, 0.7496, 0.8438], ["O", 0.3137, 0.3751, 0.8776], ["O", 0.769, 0.3366, 0.5028], ["O", 0.7684, 0.6393, 0.8083], ["O", 0.0094, 0.3643, 0.6759], ["Al", 0.0938, 0.7926, 0.8586], ["O", 0.1927, 0.9136, 0.8757], ["Al", 0.3209, 0.9739, 0.7279], ["Al", 0.2266, 0.9551, 0.8212], ["O", 0.5821, 0.5105, 0.6527], ["O", 0.0985, 0.0455, 0.8069], ["O", 0.1985, 0.5701, 0.8174], ["Al", 0.7933, 0.2355, 0.8466], ["Al", 0.7805, 0.176, 0.6738], ["Al", 0.2742, 0.2364, 0.8573], ["O", 0.4572, 0.8978, 0.7383], ["Sc", 0.9215, 0.0057, 0.8167], ["O", 0.1654, 0.9773, 0.7272], ["O", 0.8988, 0.7967, 0.5948], ["O", 0.3077, 0.0566, 0.7812], ["O", 0.6794, 0.1299, 0.7118], ["Al", 0.0571, 0.7911, 0.5988], ["O", 0.0627, 0.7303, 0.6515], ["Al", 0.0919, 0.8644, 0.7527], ["Al", 0.8703, 0.4256, 0.6832], ["O", 0.0316, 0.4984, 0.9036], ["Al", 0.9311, 0.3616, 0.7769], ["O", 0.7925, 0.3068, 0.7949], ["O", 0.9954, 0.1958, 0.5264], ["Al", 0.3839, 0.3844, 0.9309], ["Al", 0.5629, 0.0142, 0.7209], ["Al", 0.2887, 0.4824, 0.695], ["Al", 0.6768, 0.2024, 0.7659], ["Al", 0.6689, 0.9643, 0.8038], ["Sc", 0.3288, 0.2266, 0.6717], ["Al", 0.4458, 0.043, 0.8157], ["O", 0.9837, 0.6836, 0.8362], ["O", 0.3984, 0.1438, 0.8564], ["O", 0.5977, 0.3321, 0.7433], ["O", 0.0338, 0.4329, 0.8105], ["O", 0.2704, 0.0363, 0.9561], ["O", 0.5628, 0.9551, 0.6543], ["Al", 0.1953, 0.6434, 0.5435], ["Al", 0.2099, 0.7466, 0.6739], ["Al", 0.51, 0.4495, 0.7666], ["O", 0.9977, 0.4616, 0.5129], ["Al", 0.9442, 0.5364, 0.563], ["O", 0.1049, 0.1946, 0.6393], ["Al", 0.7612, 0.7768, 0.5708], ["O", 0.3101, 0.7517, 0.518], ["Sc", 0.6586, 0.4303, 0.8805], ["O", 0.4998, 0.2815, 0.6507], ["O", 0.4144, 0.0743, 0.6967], ["O", 0.9675, 0.8886, 0.8658], ["Al", 0.8173, 0.8604, 0.731], ["O", 0.6489, 0.2404, 0.8689], ["O", 0.1556, 0.6774, 0.8885], ["O", 0.5859, 0.5167, 0.5022], ["O", 0.1157, 0.6203, 0.985], ["O", 0.045, 0.652, 0.5629], ["O", 0.7622, 0.0973, 0.8011], ["O", 0.1599, 0.8161, 0.8029], ["O", 0.9274, 0.1254, 0.6831], ["O", 0.5425, 0.7325, 0.6845], ["O", 0.5512, 0.0911, 0.7749], ["O", 0.3951, 0.3794, 0.9911], ["O", 0.6136, 0.6998, 0.9657], ["Al", 0.5746, 0.3762, 0.6868], ["O", 0.5001, 0.4547, 0.9045], ["O", 0.1228, 0.0441, 0.471], ["O", 0.8138, 0.7058, 0.7204], ["Al", 0.5351, 0.2846, 0.5951], ["O", 0.2146, 0.7623, 0.5883], ["O", 0.8387, 0.5396, 0.6475], ["Al", 0.1057, 0.3508, 0.627], ["O", 0.2118, 0.2704, 0.8063], ["O", 0.2784, 0.5189, 0.547], ["Al", 0.1737, 0.0169, 0.9151], ["O", 0.2029, 0.208, 0.7173], ["O", 0.4092, 0.2829, 0.5623], ["O", 0.383, 0.3874, 0.4761], ["O", 0.8931, 0.3985, 0.9861], ["O", 0.1658, 0.3258, 0.5723], ["Al", 0.3989, 0.9772, 0.6465], ["O", 0.8533, 0.8879, 0.6754], ["O", 0.7803, 0.5328, 0.9437], ["O", 0.7876, 0.9792, 0.9418], ["O", 0.6619, 0.6101, 0.8779], ["O", 0.9147, 0.1489, 0.8608], ["Al", 0.2932, 0.368, 0.5421], ["O", 0.4438, 0.634, 0.8475]]}, "structure_after_r2scan": {"lattice_angstrom": [[11.361, 0.0, 0.0], [0.0, 11.361, 0.0], [0.0, 0.0, 30.97]], "sites_fractional": [["Ge", 0.9924, 0.9803, 0.4459], ["Ge", 0.2782, 0.279, 0.4498], ["Ge", 0.0225, 0.522, 0.46], ["Ge", 0.2449, 0.7332, 0.4619], ["Ge", 0.5143, 0.0353, 0.4604], ["Ge", 0.7253, 0.2412, 0.4603], ["Ge", 0.4925, 0.4771, 0.456], ["Ge", 0.7822, 0.7917, 0.4657], ["Ge", 0.1265, 0.3839, 0.4112], ["Ge", 0.3796, 0.1262, 0.4097], ["Ge", 0.1299, 0.8603, 0.4087], ["Ge", 0.3846, 0.6266, 0.4156], ["Ge", 0.624, 0.3691, 0.4091], ["Ge", 0.8708, 0.1326, 0.4152], ["Ge", 0.6289, 0.8848, 0.419], ["Ge", 0.8709, 0.632, 0.4188], ["Ge", 0.9986, 0.2522, 0.3679], ["Ge", 0.2506, 0.9983, 0.3666], ["Ge", 0.9969, 0.7399, 0.3661], ["Ge", 0.2549, 0.5078, 0.3668], ["Ge", 0.4997, 0.2497, 0.3636], ["Ge", 0.7494, 0.0048, 0.3682], ["Ge", 0.5063, 0.7565, 0.3696], ["Ge", 0.7521, 0.5023, 0.3685], ["Ge", 0.125, 0.125, 0.321], ["Ge", 0.375, 0.375, 0.321], ["Ge", 0.125, 0.625, 0.321], ["Ge", 0.375, 0.875, 0.321], ["Ge", 0.625, 0.125, 0.321], ["Ge", 0.875, 0.375, 0.321], ["Ge", 0.625, 0.625, 0.321], ["Ge", 0.875, 0.875, 0.321], ["Ge", 0.0, 0.0, 0.2751], ["Ge", 0.25, 0.25, 0.2751], ["Ge", 0.0, 0.5, 0.2751], ["Ge", 0.25, 0.75, 0.2751], ["Ge", 0.5, 0.0, 0.2751], ["Ge", 0.75, 0.25, 0.2751], ["Ge", 0.5, 0.5, 0.2751], ["Ge", 0.75, 0.75, 0.2751], ["Ge", 0.125, 0.375, 0.2293], ["Ge", 0.375, 0.125, 0.2293], ["Ge", 0.125, 0.875, 0.2293], ["Ge", 0.375, 0.625, 0.2293], ["Ge", 0.625, 0.375, 0.2293], ["Ge", 0.875, 0.125, 0.2293], ["Ge", 0.625, 0.875, 0.2293], ["Ge", 0.875, 0.625, 0.2293], ["Ge", 0.0, 0.25, 0.1834], ["Ge", 0.25, 0.0, 0.1834], ["Ge", 0.0, 0.75, 0.1834], ["Ge", 0.25, 0.5, 0.1834], ["Ge", 0.5, 0.25, 0.1834], ["Ge", 0.75, 0.0, 0.1834], ["Ge", 0.5, 0.75, 0.1834], ["Ge", 0.75, 0.5, 0.1834], ["Ge", 0.125, 0.125, 0.1376], ["Ge", 0.375, 0.375, 0.1376], ["Ge", 0.125, 0.625, 0.1376], ["Ge", 0.375, 0.875, 0.1376], ["Ge", 0.625, 0.125, 0.1376], ["Ge", 0.875, 0.375, 0.1376], ["Ge", 0.625, 0.625, 0.1376], ["Ge", 0.875, 0.875, 0.1376], ["Ge", 0.9996, 0.0004, 0.0887], ["Ge", 0.2488, 0.2462, 0.0911], ["Ge", 0.9977, 0.4997, 0.0916], ["Ge", 0.2508, 0.7482, 0.0929], ["Ge", 0.5018, 0.0015, 0.0934], ["Ge", 0.7479, 0.2514, 0.0894], ["Ge", 0.5021, 0.4954, 0.0901], ["Ge", 0.747, 0.7559, 0.0927], ["Ge", 0.1227, 0.3717, 0.0455], ["Ge", 0.3749, 0.1167, 0.0472], ["Ge", 0.1308, 0.8701, 0.0458], ["Ge", 0.3775, 0.6262, 0.0473], ["Ge", 0.6142, 0.3644, 0.0398], ["Ge", 0.8625, 0.1198, 0.0407], ["Ge", 0.6276, 0.8846, 0.0469], ["Ge", 0.8709, 0.6324, 0.0489], ["Ge", 0.9719, 0.2704, 0.0002], ["Ge", 0.2899, 0.9597, 0.0029], ["Ge", 0.0127, 0.7337, 0.0041], ["Ge", 0.2654, 0.4846, 0.0053], ["Ge", 0.4846, 0.2287, 0.994], ["Ge", 0.7118, 0.023, 0.9921], ["Ge", 0.4996, 0.7604, 0.0053], ["Ge", 0.7585, 0.4961, 0.0042], ["O", 0.0191, 0.951, 0.6175], ["O", 0.3988, 0.4276, 0.7116], ["O", 0.1773, 0.0602, 0.5569], ["O", 0.2078, 0.373, 0.655], ["O", 0.1347, 0.1512, 0.8899], ["Al", 0.3844, 0.7471, 0.8193], ["O", 0.1176, 0.72, 0.7285], ["O", 0.9102, 0.8848, 0.7608], ["O", 0.8252, 0.4577, 0.74], ["O", 0.967, 0.265, 0.9414], ["Sc", 0.8501, 0.7023, 0.6584], ["O", 0.9784, 0.2319, 0.7547], ["O", 0.9485, 0.4029, 0.5909], ["Al", 0.9972, 0.3262, 0.5437], ["Al", 0.0166, 0.2093, 0.6975], ["O", 0.1728, 0.4896, 0.7418], ["O", 0.127, 0.6318, 0.4821], ["O", 0.6305, 0.8745, 0.5871], ["O", 0.5956, 0.1158, 0.9713], ["Al", 0.0289, 0.5418, 0.8485], ["O", 0.5455, 0.4557, 0.823], ["Al", 0.3337, 0.7862, 0.5741], ["O", 0.3401, 0.8891, 0.8283], ["O", 0.4238, 0.2251, 0.9399], ["Al", 0.3922, 0.4671, 0.852], ["Al", 0.5565, 0.7901, 0.6329], ["O", 0.2408, 0.4835, 0.9473], ["O", 0.3789, 0.9249, 0.5899], ["O", 0.5664, 0.5738, 0.7527], ["Al", 0.1123, 0.1329, 0.5142], ["Al", 0.9822, 0.1496, 0.904], ["Al", 0.1275, 0.144, 0.7717], ["O", 0.6135, 0.3886, 0.5838], ["Al", 0.6151, 0.0127, 0.6099], ["Sc", 0.3649, 0.084, 0.5581], ["O", 0.7155, 0.3154, 0.6743], ["Al", 0.7295, 0.5811, 0.7554], ["O", 0.3432, 0.4223, 0.7984], ["O", 0.6701, 0.6823, 0.6176], ["O", 0.763, 0.5399, 0.5619], ["O", 0.2188, 0.2486, 0.5022], ["Al", 0.1278, 0.0656, 0.6103], ["O", 0.7972, 0.351, 0.8851], ["Al", 0.4842, 0.7365, 0.7434], ["Sc", 0.5153, 0.1112, 0.8961], ["Al", 0.1904, 0.6366, 0.7692], ["Al", 0.4346, 0.6113, 0.6559], ["O", 0.7305, 0.7491, 0.5157], ["Al", 0.6867, 0.6591, 0.9262], ["O", 0.7527, 0.8658, 0.8229], ["O", 0.3385, 0.6853, 0.7675], ["O", 0.2769, 0.0893, 0.6285], ["Al", 0.1794, 0.4131, 0.7932], ["O", 0.7506, 0.0675, 0.6286], ["Al", 0.8838, 0.4074, 0.9266], ["O", 0.4207, 0.0134, 0.504], ["O", 0.9008, 0.8891, 0.4796], ["O", 0.4347, 0.7045, 0.6076], ["O", 0.3966, 0.8595, 0.9811], ["O", 0.6469, 0.9036, 0.7462], ["O", 0.5403, 0.9876, 0.8503], ["O", 0.9943, 0.0158, 0.9324], ["O", 0.7835, 0.7579, 0.9032], ["Al", 0.8817, 0.8857, 0.9224], ["O", 0.2719, 0.8613, 0.6715], ["O", 0.6221, 0.1363, 0.4801], ["O", 0.2809, 0.6097, 0.6705], ["Al", 0.1177, 0.5727, 0.9315], ["O", 0.5347, 0.1237, 0.5863], ["Al", 0.5782, 0.619, 0.8265], ["Al", 0.6738, 0.5197, 0.6166], ["Al", 0.8868, 0.9914, 0.6475], ["O", 0.5334, 0.759, 0.801], ["O", 0.9574, 0.7935, 0.958], ["Al", 0.6719, 0.436, 0.533], ["Al", 0.8101, 0.7368, 0.8456], ["O", 0.2833, 0.3626, 0.879], ["O", 0.754, 0.3315, 0.5052], ["O", 0.7343, 0.6285, 0.8091], ["O", 0.9745, 0.3525, 0.6758], ["Al", 0.0622, 0.7809, 0.86], ["O", 0.1602, 0.9046, 0.8763], ["Al", 0.2876, 0.961, 0.7287], ["Al", 0.1917, 0.9437, 0.8213], ["O", 0.5484, 0.4993, 0.6534], ["O", 0.0636, 0.0348, 0.8074], ["O", 0.1641, 0.5578, 0.8182], ["Al", 0.7607, 0.2196, 0.8477], ["Al", 0.7476, 0.1623, 0.6756], ["Al", 0.241, 0.2256, 0.8581], ["O", 0.424, 0.8851, 0.7395], ["Sc", 0.8877, 0.9923, 0.8183], ["O", 0.1328, 0.9594, 0.728], ["O", 0.8688, 0.7831, 0.5966], ["O", 0.273, 0.0456, 0.782], ["O", 0.6461, 0.1166, 0.7135], ["Al", 0.0278, 0.7816, 0.5988], ["O", 0.0343, 0.7181, 0.6512], ["Al", 0.057, 0.8492, 0.7535], ["Al", 0.8359, 0.4133, 0.6847], ["O", 0.0039, 0.4877, 0.905], ["Al", 0.8964, 0.3507, 0.7781], ["O", 0.7591, 0.2947, 0.7969], ["O", 0.9753, 0.1948, 0.5198], ["Al", 0.3569, 0.3718, 0.9319], ["Al", 0.5301, 0.0007, 0.7222], ["Al", 0.255, 0.4698, 0.6952], ["Al", 0.6423, 0.1899, 0.7673], ["Al", 0.6348, 0.9512, 0.8054], ["Sc", 0.3, 0.2157, 0.6737], ["Al", 0.4108, 0.0305, 0.8164], ["O", 0.9503, 0.6711, 0.839], ["O", 0.3647, 0.1323, 0.8573], ["O", 0.5645, 0.3201, 0.7449], ["O", 0.9977, 0.4206, 0.8124], ["O", 0.2451, 0.0277, 0.9562], ["O", 0.531, 0.9434, 0.655], ["Al", 0.1689, 0.6376, 0.5429], ["Al", 0.1783, 0.7354, 0.6751], ["Al", 0.4762, 0.4381, 0.7673], ["O", 0.9751, 0.4591, 0.5114], ["Al", 0.9172, 0.5325, 0.5612], ["O", 0.0654, 0.1832, 0.6385], ["Al", 0.7327, 0.7648, 0.5712], ["O", 0.2903, 0.7437, 0.5181], ["Sc", 0.6288, 0.4167, 0.8798], ["O", 0.471, 0.2688, 0.6521], ["O", 0.3822, 0.0617, 0.6979], ["O", 0.9373, 0.8779, 0.8673], ["Al", 0.7844, 0.8475, 0.7315], ["O", 0.6163, 0.2278, 0.87], ["O", 0.1285, 0.6688, 0.89], ["O", 0.5685, 0.5121, 0.5028], ["O", 0.0996, 0.6139, 0.9859], ["O", 0.0175, 0.6475, 0.5612], ["O", 0.7277, 0.0857, 0.8033], ["O", 0.1248, 0.8034, 0.804], ["O", 0.8941, 0.1115, 0.6858], ["O", 0.5102, 0.7213, 0.6853], ["O", 0.5173, 0.0782, 0.7762], ["O", 0.3797, 0.3771, 0.9919], ["O", 0.5938, 0.6917, 0.9688], ["Al", 0.5424, 0.365, 0.6882], ["O", 0.4715, 0.4407, 0.9044], ["O", 0.1166, 0.0418, 0.4705], ["O", 0.7807, 0.6934, 0.7211], ["Al", 0.5089, 0.2754, 0.5969], ["O", 0.1856, 0.7559, 0.587], ["O", 0.8044, 0.5276, 0.6496], ["Al", 0.0704, 0.3391, 0.6268], ["O", 0.1782, 0.2598, 0.8072], ["O", 0.2468, 0.5093, 0.5477], ["Al", 0.1446, 0.0072, 0.9162], ["O", 0.1681, 0.1921, 0.7174], ["O", 0.3804, 0.2764, 0.5658], ["O", 0.3764, 0.3821, 0.4745], ["O", 0.8799, 0.3987, 0.9886], ["O", 0.1333, 0.3125, 0.5725], ["Al", 0.3662, 0.9667, 0.6471], ["O", 0.8239, 0.8754, 0.6766], ["O", 0.7579, 0.5238, 0.9462], ["O", 0.7612, 0.9675, 0.9438], ["O", 0.6331, 0.598, 0.8797], ["O", 0.8812, 0.1345, 0.8632], ["Al", 0.2635, 0.3592, 0.5459], ["O", 0.4125, 0.6226, 0.8494]]}, "definitions": "The barrier for holes is the channel's valence edge less the insulator's, and that for electrons is the insulator's conduction edge less the channel's. By our own rule, the glass's valence edge passes over one filled level for every 20 anions, which in oxides usually puts it 0.2 to 0.7 eV under the highest, and with nitrogen can put it further. Its conduction edge passes over up to as many empty levels that are spread over fewer than ten atoms.", "run_times": ["r²SCAN and HSE06 on the channel's crystal in our DFT code (8 atoms): 44 s on 16 vCPUs (Intel Xeon).", "melt, quench and vibrations of the glass with PET-MAD, 6 runs (125 atoms): 1,288 to 2,532 s each on 4 vCPUs (AMD EPYC, Intel Xeon).", "r²SCAN relaxation of the glass in our DFT code, 6 runs (125 atoms): 91 to 264 s each on 16 vCPUs (AMD EPYC).", "levels of the glass in our DFT code, once with HSE06 and twice with dielectric-dependent PBE0, 6 runs (125 atoms): 146 to 462 s each on 16 vCPUs (AMD EPYC, Intel Xeon).", "melt and quench of the insulator on the channel with PET-MAD, 10 runs (254 atoms): 1,307 to 1,928 s each on 16 vCPUs (AMD EPYC).", "r²SCAN relaxation of the stack in our DFT code, 10 runs (254 atoms): 185 to 404 s each on 16 vCPUs (AMD EPYC, Intel Xeon)."]}